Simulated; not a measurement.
{"formula": "Rh2RuO6", "space_group": "P4_2/mnm", "property": "relaxed structure and formation energy", "method": {"name": "r²SCAN", "program": "dft", "known_error": "On oxides and halides in our tests, it missed measured formation enthalpies by 0.07 eV per atom and volumes by 1% on average. Its competing phases and elements may have used any of our builds. Put on one zero, their energies agreed within 0.13 meV per atom in nine of ten, but about one magnetic run in fifty ended in another state."}, "notes": ["A learned potential took the relaxation's first steps, and DFT finished it. No distortion of lower symmetry was looked for, except any that an order of spins or orbitals brings, so the crystal may be unstable against one.", "The hull is built from a list of measured and predicted phases of these elements, in the same method. Most of those were relaxed by a learned potential and then loosely by DFT, which in a few left the potential's cell as it was.", "In our tests the cohesive energies of 22 transition metals missed by 0.4 eV per atom on average, and a compound carries its elements' errors in proportion.", "The states at the Fermi level are averaged over about 0.1 eV.", "A label such as O1 counts that element's sites, in the structure's order.", "The formation energy is relative to fcc Rh, hcp Ru and O₂ molecules.", "Our list of phases has no other structure of this formula, so none was compared.", "Without a U, r²SCAN can turn an insulating oxide or halide with moments into a metal.", "r²SCAN can give a metal moments that are too large, or that the real one lacks, and can choose the wrong order."], "caution": "Some of these results are doubtful; see the notes after them.", "structure": {"cell": {"a": 4.487, "c": 9.278}, "sites": [["Rh", "4e", 0, 0, 0.333], ["Ru", "2a", 0, 0, 0], ["O", "4f", 0.3015, 0.3015, 0], ["O", "8j", 0.3088, 0.3088, 0.3352]], "relaxed_in": "r²SCAN", "before_relaxation": {"source": "a guess, made by putting other elements into another crystal's structure, and relaxing or resizing it with learned potentials", "space_group": "P4_2/mnm", "cell": {"a": 4.494, "c": 9.248}, "sites": [["Rh", "4e", 0, 0, 0.3336], ["Ru", "2a", 0, 0, 0], ["O", "4f", 0.3024, 0.3024, 0], ["O", "8j", 0.3079, 0.3079, 0.3357]]}}, "values": {"formation_energy_eV_per_atom": -1.063, "energy_above_hull_meV_per_atom": 0, "cohesive_energy_eV_per_atom": 4.87, "band_gap_eV": 0.0, "states_at_fermi_level_per_eV_per_atom": 0.35, "unenhanced_sommerfeld_coefficient_mJ_per_K2_per_mol_of_atoms": 0.83, "density_g_per_cm3": 7.16, "volume_Å3_per_atom": 10.38, "magnetic_order": "ferrimagnetic", "kind_of_order_is_decided_in_this_method": false, "net_moment_μB_per_formula_unit": 0.04, "dimensions_of_bonding": 3, "is_polar": false, "nearest_neighbours_Å": {"Ru–O": 1.91, "Rh–O": 1.96}, "neighbours": {"Rh": "6 O (2 at 1.96, 2 at 1.98 and 2 at 2.00 Å) [RhO₆ octahedron, angles 76 to 103°]", "Ru": "6 O (2 at 1.91 and 4 at 1.95 Å) [RuO₆ octahedron, angles 77 to 103°]", "O1": "1 Ru at 1.91 Å and 2 Rh at 2.00 Å", "O2": "1 Ru at 1.95 Å and 2 Rh at 1.96 and 1.98 Å"}, "shortest_distances_of_other_pairs_Å": {"Rh–Ru": 3.09, "Rh–Rh": 3.1}, "lowest_mixture_of_other_formulas": [{"formula": "RhRuO4", "space_group": "Cmmm", "share_of_atoms": 0.667, "formation_energy_eV_per_atom": -1.105, "structure_is_from": "OQMD"}, {"formula": "RhO2", "space_group": "P4_2/mnm", "share_of_atoms": 0.333, "formation_energy_eV_per_atom": -0.956, "structure_is_from": "the Materials Project"}], "energy_above_that_mixture_meV_per_atom": -8}, "notes_on_the_results": {"notes": ["Through its 6 O, Rh shares edges with 1 Rh and 1 Ru, and corners with 4 Rh (Rh–O–Rh 127°) and 4 Ru. Through its 6 O, Ru shares edges with 2 Rh, and corners with 8 Rh.", "The relaxed crystal is itself among the listed phases, one built by analogy with a form of Rh₂OsO₆.", "The magnetic order is undecided, since the lowest states are too close to rank with confidence."]}, "run_times": {"relaxation_and_ground_state": ["The learned potential PET-MAD, first guess at the structure, which DFT may not use (18 atoms): 8 s on 4 vCPUs (AMD EPYC).", "r²SCAN single point, 8 runs (18 atoms): from 10 s (144 k-points, light settings) to 53 s (144 k-points, spin-polarised, light settings) on 4 vCPUs (AMD EPYC), summing to 3.4 min.", "r²SCAN single point, 4 runs (spin-polarised): from 12 s to 20 s (both of those: 36 atoms, 72 k-points, light settings) on 16 vCPUs (AMD EPYC), summing to 67 s.", "r²SCAN relaxation (18 atoms, 196 k-points, spin-polarised, 5 steps): 22 s on 16 vCPUs (AMD EPYC).", "r²SCAN single point with band energies (18 atoms, 486 k-points, bands at 126 k-points, spin-polarised): 26 s on 16 vCPUs (AMD EPYC).", "Together these used 45 vCPU-minutes."]}}